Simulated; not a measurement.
{"formula": "LaRh2GaGe", "space_group": "I4mm", "property": "plasma frequency and Fermi velocity", "method": {"name": "r²SCAN", "program": "The DFT code and BoltzTraP2 26.3.1", "known_error": "In our tests on 28 metals, its plasma frequencies missed the measured ones by 13% in the median and were mostly too high, most of all in the magnets Fe and FeSn, at 1.7 and 2.6 times the measured."}, "notes": ["BoltzTraP2 interpolated the bands from 210 irreducible k-points. The sums over the Fermi surface are at 300 K, without spin–orbit coupling. The plasma frequency is Drude's, unscreened. All electrons are taken to have one mean free path λ, which isn't calculated. Correlations that make electrons heavier are left out."], "structure": {"cell": {"a": 4.241, "c": 10.442}, "sites": [["La", "2a", 0, 0, 0], ["Rh", "4b", 0, 0.5, 0.2465], ["Ga", "2a", 0, 0, 0.3691], ["Ge", "2a", 0, 0, 0.6296]], "relaxed_in": "r²SCAN", "starting_structure": "a calculated one from the Open Quantum Materials Database"}, "values": {"plasma_frequency_eV": 4.31, "rms_fermi_velocity_1e5_m_per_s": 4.96, "resistivity_times_mean_free_path_1e-16_ohm_m2": 15.3, "lowest_plasma_frequency_eV": 3.35, "highest_plasma_frequency_eV": 5.77, "resistivity_times_mean_free_path_along_best_axis_1e-16_ohm_m2": 9.08, "resistivity_times_mean_free_path_along_worst_axis_1e-16_ohm_m2": 23.4}, "ground_state": {"method": "r²SCAN", "program": "dft", "energy_above_hull_meV_per_atom": 0, "magnetic_order": "none"}, "notes_on_the_results": {"notes": ["The plasma frequency is 3.35 eV in the ab plane and 5.77 along c, with a root mean square of 4.31. On their own k-mesh, these sums have 0.54 states per eV and atom at the Fermi level.", "The resistivity times λ is 23.4 × 10⁻¹⁶ Ω m² in the ab plane and 9.08 along c, with a harmonic mean of 15.3."]}, "run_times": {"this_property": ["r²SCAN single point with band energies, 3 runs (5 atoms, 512 k-points): from 14 s (bands at 89 k-points) to 40 s (bands at 320 k-points) on 4 vCPUs (AMD EPYC), summing to 74 s.", "BoltzTraP2, band interpolation and Boltzmann transport, 2 runs (5 atoms, 5 bands): 6 s (89 irreducible k-points) and 6 s (210 irreducible k-points) on 4 vCPUs (AMD EPYC).", "Together these used 5.7 vCPU-minutes."]}}